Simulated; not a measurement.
{"formula": "Cr2WO6", "space_group": "P4_2/mnm", "property": "effective masses", "method": {"name": "r²SCAN+U without spin–orbit coupling or phonons, as the bare bands' conductivity masses, averaged over each edge's carriers at 300 K", "program": "The DFT code and BoltzTraP2 26.3.1"}, "notes": ["A carrier's mass is the harmonic mean over directions.", "The distance to the next band is the least at one k-point, among the states within 0.1 eV of the edge.", "Spin–orbit coupling on its heavy atoms can change the masses markedly.", "The moments are held in their order, which a real crystal may have lost at 300 K. Another order, even of nearly the same energy, can halve or double a heavy mass.", "These masses can depend strongly on the U, and with the same U two codes differed by a quarter in one of our tests. Real carriers in such a crystal may hop as small polarons, which are left out.", "Coordinates of k are in the reciprocal axes of the conventional cell.", "The remaining notes are on the crystal's structure and ground state.", "In our tests on oxides, the gap in r²SCAN with a U missed measured ones by 0.5 eV on average, and was about as often too wide as too narrow.", "r²SCAN+U can choose the wrong magnetic order, or give one to a crystal that really has none."], "caution": "Some of these results are doubtful; see the notes after them.", "structure": {"cell": {"a": 4.587, "c": 8.892}, "sites": [["Cr", "4e", 0, 0, 0.3351], ["W", "2a", 0, 0, 0], ["O", "4f", 0.2989, 0.2989, 0], ["O", "8j", 0.3048, 0.3048, 0.3396]], "relaxed_in": "r²SCAN+U (U = 1 eV on Cr and 3 eV on W)", "starting_structure": "a measured one from the Crystallography Open Database"}, "values": {"electron_mass_mₑ": 1.2, "electron_masses_by_direction_mₑ": {"in the ab plane": 1.2, "along c": 1.3}, "electron_density_of_states_mass_mₑ": 1.2, "effective_density_of_conduction_states_at_300_K_per_cm3": 3.1e+19, "conduction_bottom_at": "Γ", "distance_to_the_next_conduction_band_of_its_spin_eV": 0.41, "hole_mass_mₑ": 6.3, "hole_masses_by_direction_mₑ": {"in the ab plane": 4.8, "along c": 16}, "hole_density_of_states_mass_mₑ": 14, "effective_density_of_valence_states_at_300_K_per_cm3": 1.3e+21, "valence_top_at": "near k = (0.21, 0.21, 0.5)", "distance_to_the_next_valence_band_of_its_spin_eV": 0.0}, "ground_state": {"method": "r²SCAN+U", "program": "dft", "energy_above_hull_meV_per_atom": 0, "magnetic_order": "antiferromagnetic"}, "notes_on_the_results": {"on_the_method": {"known_error": "We have no test on magnets or on bands as narrow as its holes', whose masses depend strongly on the functional and the U, and whose real carriers often hop as small polarons."}}, "run_times": {"this_property": ["r²SCAN+U single point with band energies, 6 runs (18 atoms, 192 k-points, spin-polarised): from 13 s (bands at 28 k-points) to 1.8 min (bands at 320 k-points) on 16 vCPUs, summing to 7.2 min.", "r²SCAN+U single point with band energies (18 atoms, 192 k-points, bands at 1 k-point, spin-polarised): 43 s on 4 vCPUs (AMD EPYC).", "BoltzTraP2, band interpolation and Boltzmann transport (18 atoms, 10 bands, 499 irreducible k-points): 18 s on 4 vCPUs (Intel Xeon).", "Together these used 2.0 vCPU-hours."]}}